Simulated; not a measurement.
{"formula": "FeCoGe4", "space_group": "I4/mcm", "property": "orbital make-up of the electronic states", "method": {"name": "r²SCAN, with Löwdin's projections of the states", "program": "our DFT code", "known_error": "In our tests on 61 crystals, our DFT code and VASP agreed within 0.05 eV on a centre and 1 point on a share nine times in ten, but another choice of orbitals often changes a share by 10 to 60% of itself, and typically moves a centre by 0.1 eV, or by 0.3 for an early metal's d and 0.7 for a metal's p."}, "notes": ["Our DFT code projects the states on free atoms' orbitals, made orthogonal by Löwdin's method, and our own script averages over energy, so counts and shares are approximate.", "A shell's centre is the mean energy of the middle 80% of its filled states, over all its element's atoms, and its marks are the means around their 10% and 90% points. Its count includes its share of the bonds, so a formally empty shell has one too.", "Energies are from the Fermi level, and states are counted down to −12 eV, or −17 for Ge 4s and Ge 4p. A shell may have gaps between its marks, so its centre is a mean and needn't be a level. Weight in a distant band can pull a mark far out, and the centre too.", "Densities of states are of both spins, and are converged to about 5%, except beside narrow peaks and in dips. Those at the Fermi level are averaged over about 0.1 eV, so beside a steep edge they take in its tail.", "The rest of the states lies in shells that aren't named, such as most elements' outer s, or in no orbital, as between the atoms. Most metals' empty p shells aren't projected on, so their neighbours' counts and shares take in part of that weight.", "The remaining notes are on the crystal's structure and ground state.", "r²SCAN puts the magnetic metals Cr, Fe and Co too low in energy beside many of their compounds, so one that has been made can seem unstable, most of all where that element is among its competing phases.", "r²SCAN can give a metal moments that are too large, or that the real one lacks, and can choose the wrong order."], "values": {"filled_shells": {"Fe 3d": {"electrons_per_atom": 6.9, "centre_eV": -2.51, "lower_mark_eV": -4.7, "upper_mark_eV": -0.5}, "Co 3d": {"electrons_per_atom": 8.0, "centre_eV": -2.16, "lower_mark_eV": -4.2, "upper_mark_eV": -0.8}, "Ge 4s": {"electrons_per_atom": 1.5, "centre_eV": -8.7, "lower_mark_eV": -12.4, "upper_mark_eV": -3.2}, "Ge 4p": {"electrons_per_atom": 2.7, "centre_eV": -4.39, "lower_mark_eV": -10.1, "upper_mark_eV": -1.2}}, "states_at_the_fermi_level_per_eV_per_atom": 0.37, "mean_states_per_eV_per_atom_in_ranges_from_the_fermi_level": {"−1.5 to 0 eV": 0.65, "−0.3 to 0 eV": 0.57, "0 to 0.3 eV": 0.41, "0 to 1.5 eV": 0.49}, "shares_at_the_fermi_level_percent": {"Fe 3d": 38, "Co 3d": 30, "Ge 4p": 23, "Ge 4s": 7, "the rest": 3}, "states_at_the_fermi_level_per_eV_per_atom_of_its_element": {"Fe 3d": 0.84, "Co 3d": 0.66, "Ge 4s": 0.037, "Ge 4p": 0.13}}, "structure": {"cell": {"a": 5.775, "c": 10.34}, "sites": [["Fe", "4c", 0, 0, 0], ["Co", "4a", 0, 0, 0.25], ["Ge", "16l", 0.1566, 0.6566, 0.1324]], "relaxed_in": "r²SCAN", "starting_structure": "a calculated one from the Alexandria database"}, "ground_state": {"method": "r²SCAN", "program": "our DFT code", "energy_above_hull_meV_per_atom": 201, "magnetic_order": "antiferromagnetic"}, "notes_on_the_results": {"notes": ["Within 1.5 eV of the Fermi level the density of states, per eV and atom and averaged over about 0.1 eV, is highest (1.00) at −1.45 eV. Within 1.5 eV of the Fermi level it is lowest (0.35) at +0.05 eV."]}, "run_times": {"this_property": ["Our DFT code, r²SCAN single point with density of states (12 atoms, 7×7×7 k-mesh, 13×13×13 k-mesh for the density of states, spin-polarised): 79 s on 16 vCPUs (AMD EPYC)."]}}